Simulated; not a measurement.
{"material": "amorphous SiO₂/largely crystalline HfO₂ with an oxide layer of 50% Ag and 50% V", "family": "dipole layers between amorphous silica and largely crystalline hafnia", "design": {"dopant": "Ag", "codopant": "V", "share": 50}, "added_cations_1e14_per_cm2": {"Ag": 3.63, "V": 3.63}, "method": "Learned potentials made this structure. NEP89 quenched the two films, and PET-MAD relaxed them, and then, with every mass set to 25 u, melted the middle of the stack at 5000 K, held it at 3200 K for 4.5 ps, cooled it to 1400 K in 9 ps and then to 100 K, and relaxed it. r²SCAN at 500 eV (PAW, Γ point, dipole correction) then relaxed it for up to 12 steps, towards 0.12 eV/Å. Atoms tagged 0 stayed where the potentials put them, and those tagged 2 moved as one body. The undoped stacks' and crystalline oxides' values were calculated beforehand in the DFT code, with the same PAW files. A threshold shift is the vacuum step of a blank, which is the same stack with a layer of HfO₂, less this stack's.", "check_against_measurements": "This method missed its check: for six elements, differences between mean shifts were 0.32 V off, where 0.25 was allowed and predicting no change gives 0.44. That supports a large change's direction, and not its size. The other quantities are unchecked. No measured shift was compared for Ag. No measured shift was compared for V.", "limits": "There is no silicon channel, gate metal or fixed charge, and the layer was put at the interface by hand. The potentials have no explicit long-range electrostatics. PET-MAD's energies favour large dipoles more than r²SCAN's do, so it probably exaggerates differences between layers. The slab's free faces can set its gap. The melt's height is fixed by an assumed volume for each oxide, which the added thickness mostly repeats.", "note": "This is one small glass. Its step scatters from glass to glass by 0.6 to 1.2 V, depending on the layer, so only the mean of many is a prediction. A state's shares are as the DFT code divides it among the atoms, and another division would give other shares.", "zero_of_the_shifts": "The blank only adds HfO₂ to HfO₂, which should shift nothing, yet its vacuum step lies 0.26 ± 0.05 V from that of the stack with no layer, for an unknown cause. So the zero of these shifts is unsure by about that much, and those from the blank were mostly more negative than the measured ones.", "threshold_shift_of_all_cells_V": {"mean": -0.588, "standard_error": 0.077, "cells": 123, "mean_from_the_stack_with_no_layer": -0.32}, "left_out_of_the_mean_because": "the gap was under 0.2 eV", "r2SCAN": {"vacuum_step_hafnia_less_silica_eV": -3.194, "slab_gap_eV": 0.032, "highest_filled_state_shares": {"Si": 0.06, "O": 0.94, "Hf": 0.0, "Ag": 0.0, "V": 0.0}, "lowest_empty_state_shares": {"Si": 0.0, "O": 0.23, "Hf": 0.03, "Ag": 0.01, "V": 0.73}, "threshold_shift_V": 1.666, "largest_force_left_eV_per_angstrom": 0.096, "dopants": {"Ag": {"effective_coordination_number": 3.82, "oxygen_bond_angstrom": 2.34, "share_of_its_oxygens_on_Si": 0.13, "share_of_its_oxygens_on_Hf": 0.73}, "V": {"effective_coordination_number": 3.71, "oxygen_bond_angstrom": 1.711, "share_of_its_oxygens_on_Si": 0.25, "share_of_its_oxygens_on_Hf": 0.5}}, "Si_O_Si_bridges": 44, "oxygens_on_one_Si": 8, "O_O_bonds": 0}, "structure_from_the_learned_potentials": {"cell_angstrom": [10.5, 10.5, 29.0], "elements": "Si O O O O O O O O O Si O Si O O Si Si Si O O O O Si O O O O O Si O O Si O O O Si Si O O O O O O O O Si O Si O O Si Si Si O Si Si Si Si O O Si O O Si O O O Si O O Si O O O Hf Hf Hf O O Hf Hf O O O O Hf O O O Hf O O Hf O O O Hf O O Hf Hf Hf O Hf O O O O Hf O Hf O O O Hf Hf O O O O Hf O Hf O Hf O O O O Hf O O O O O O O Hf O O O O Hf Hf O Ag O Ag O O O O O O V O V Ag Ag O V O O V", "tags": "10111111100010110000100100100100111111000100100010111111100011001100011121121111111122221112121212122121122122222111212221212212122211211121122211111111111111111111", "positions_angstrom": [[6.637, 1.078, 13.164], [1.604, 3.578, 8.455], [9.125, 1.601, 9.356], [1.666, 5.319, 10.413], [7.716, 5.557, 12.029], [8.133, 9.708, 9.681], [7.269, 0.355, 11.853], [5.033, 0.748, 13.081], [5.569, 9.409, 10.337], [5.848, 6.997, 8.818], [1.526, 3.075, 6.922], [8.261, 9.441, 5.191], [9.739, 2.582, 10.437], [1.726, 1.472, 6.857], [9.82, 7.206, 11.742], [0.592, 8.134, 11.34], [8.939, 3.014, 5.837], [4.393, 4.19, 6.864], [9.164, 0.213, 7.314], [5.529, 4.785, 5.806], [2.441, 0.741, 12.507], [5.599, 0.946, 6.02], [9.341, 0.075, 5.696], [0.391, 9.642, 11.899], [7.541, 5.536, 7.375], [2.897, 3.779, 6.259], [4.999, 4.566, 13.995], [0.413, 10.182, 5.435], [8.28, 0.438, 8.635], [1.948, 7.482, 11.934], [4.138, 5.215, 8.097], [7.196, 8.347, 5.823], [0.39, 5.94, 8.093], [7.404, 8.181, 11.7], [2.891, 9.55, 9.931], [0.827, 0.638, 12.326], [2.048, 8.601, 8.898], [7.459, 0.47, 14.457], [1.435, 9.415, 7.675], [3.192, 10.084, 5.786], [8.231, 4.339, 5.134], [8.496, 2.942, 11.446], [5.116, 2.912, 7.56], [6.744, 0.899, 8.349], [8.26, 6.719, 9.664], [7.1, 5.345, 5.816], [7.702, 2.66, 6.861], [7.386, 6.855, 8.319], [3.154, 7.524, 8.407], [7.171, 6.848, 5.136], [0.784, 4.831, 9.128], [4.308, 6.532, 8.982], [3.878, 1.354, 12.051], [10.056, 4.032, 9.88], [4.342, 10.196, 9.637], [8.303, 6.89, 11.27], [7.072, 9.545, 10.901], [1.708, 10.411, 6.418], [7.702, 8.119, 7.353], [9.097, 1.572, 5.045], [3.604, 4.006, 13.368], [9.256, 6.649, 16.781], [4.488, 10.1, 8.015], [6.295, 1.896, 7.158], [0.75, 8.148, 9.739], [0.393, 1.808, 11.279], [5.653, 8.899, 5.841], [4.717, 10.113, 6.406], [10.487, 3.394, 6.348], [4.261, 1.085, 10.491], [2.642, 6.112, 11.389], [4.037, 6.357, 10.582], [4.618, 6.019, 23.954], [1.005, 6.081, 20.272], [4.984, 5.978, 18.522], [6.057, 9.522, 22.428], [9.333, 0.503, 15.24], [7.163, 4.878, 15.546], [0.862, 4.503, 18.179], [0.147, 9.383, 18.048], [2.55, 7.887, 19.816], [2.687, 3.317, 14.492], [1.372, 2.582, 20.144], [6.262, 6.08, 20.272], [2.176, 6.021, 23.903], [0.806, 2.521, 22.422], [9.869, 9.521, 23.954], [4.942, 0.772, 22.136], [6.396, 4.409, 18.271], [5.332, 2.515, 18.321], [6.382, 9.313, 20.204], [10.191, 7.771, 22.14], [4.94, 9.844, 18.916], [4.943, 7.77, 22.141], [9.203, 4.013, 13.75], [10.192, 4.272, 22.138], [10.303, 6.238, 18.53], [2.176, 2.522, 23.896], [3.51, 6.091, 19.97], [8.723, 4.27, 23.531], [6.06, 2.521, 22.433], [7.545, 4.213, 19.861], [9.869, 6.02, 23.954], [7.606, 7.65, 19.902], [3.542, 9.592, 20.367], [4.942, 4.27, 22.14], [2.218, 0.769, 21.941], [1.234, 7.627, 18.156], [0.808, 6.022, 22.428], [2.176, 9.525, 23.901], [3.47, 4.269, 23.528], [7.427, 2.524, 23.91], [7.47, 4.266, 21.947], [5.312, 2.928, 16.341], [2.263, 4.438, 19.826], [10.493, 2.575, 17.994], [7.47, 0.776, 21.947], [3.841, 4.016, 18.674], [7.469, 7.771, 21.946], [4.617, 9.52, 23.952], [3.47, 0.769, 23.526], [6.234, 2.663, 20.236], [6.057, 6.02, 22.43], [8.985, 3.09, 19.134], [3.471, 7.769, 23.53], [7.427, 9.524, 23.901], [9.285, 8.257, 19.013], [2.22, 4.272, 21.942], [1.008, 9.389, 20.232], [8.722, 7.77, 23.53], [9.871, 2.52, 23.951], [10.191, 0.77, 22.136], [4.236, 7.977, 18.464], [3.63, 0.134, 15.75], [4.618, 2.518, 23.955], [3.913, 1.244, 19.099], [6.155, 0.653, 17.981], [2.13, 0.649, 19.858], [7.427, 6.022, 23.903], [8.902, 9.468, 16.712], [8.77, 5.886, 19.752], [2.22, 7.77, 21.946], [0.807, 9.521, 22.426], [8.723, 0.77, 23.531], [10.487, 0.907, 13.709], [2.642, 4.326, 16.44], [9.525, 2.055, 16.367], [5.652, 9.769, 15.542], [0.099, 0.739, 18.8], [1.897, 2.007, 17.078], [0.697, 10.143, 16.071], [3.909, 2.958, 12.177], [7.158, 7.947, 15.354], [6.782, 2.698, 13.273], [2.239, 0.414, 16.547], [6.802, 7.48, 17.997], [5.617, 4.506, 15.636], [8.044, 0.789, 19.656], [0.671, 3.646, 14.19], [2.874, 5.293, 12.748], [8.012, 7.858, 16.709], [2.319, 9.972, 18.045], [4.67, 5.72, 16.562], [7.967, 3.93, 12.72]]}, "structure_after_r2SCAN": {"cell_angstrom": [10.5, 10.5, 29.0], "elements": "Si O O O O O O O O O Si O Si O O Si Si Si O O O O Si O O O O O Si O O Si O O O Si Si O O O O O O O O Si O Si O O Si Si Si O Si Si Si Si O O Si O O Si O O O Si O O Si O O O Hf Hf Hf O O Hf Hf O O O O Hf O O O Hf O O Hf O O O Hf O O Hf Hf Hf O Hf O O O O Hf O Hf O O O Hf Hf O O O O Hf O Hf O Hf O O O O Hf O O O O O O O Hf O O O O Hf Hf O Ag O Ag O O O O O O V O V Ag Ag O V O O V", "tags": "10111111100010110000100100100100111111000100100010111111100011001100011121121111111122221112121212122121122122222111212221212212122211211121122211111111111111111111", "positions_angstrom": [[6.602, 1.104, 13.13], [1.604, 3.578, 8.455], [9.104, 1.604, 9.375], [1.648, 5.305, 10.442], [7.71, 5.569, 12.025], [8.132, 9.709, 9.683], [7.255, 0.362, 11.849], [5.003, 0.748, 13.087], [5.549, 9.428, 10.348], [5.848, 6.997, 8.818], [1.526, 3.075, 6.922], [8.261, 9.441, 5.191], [9.758, 2.586, 10.426], [1.726, 1.472, 6.857], [9.81, 7.219, 11.758], [0.584, 8.139, 11.34], [8.939, 3.014, 5.837], [4.393, 4.19, 6.864], [9.164, 0.213, 7.314], [5.529, 4.785, 5.806], [2.417, 0.737, 12.546], [5.599, 0.946, 6.02], [9.341, 0.075, 5.696], [0.377, 9.644, 11.916], [7.541, 5.536, 7.375], [2.897, 3.779, 6.259], [4.939, 4.576, 14.056], [0.413, 10.182, 5.435], [8.28, 0.438, 8.635], [1.943, 7.49, 11.936], [4.138, 5.215, 8.097], [7.196, 8.347, 5.823], [0.415, 5.965, 8.11], [7.391, 8.19, 11.698], [2.875, 9.556, 9.931], [0.807, 0.643, 12.327], [2.038, 8.597, 8.895], [7.413, 0.542, 14.453], [1.435, 9.415, 7.675], [3.192, 10.084, 5.786], [8.231, 4.339, 5.134], [8.569, 2.962, 11.502], [5.116, 2.912, 7.56], [6.744, 0.899, 8.349], [8.265, 6.722, 9.664], [7.1, 5.345, 5.816], [7.702, 2.66, 6.861], [7.386, 6.855, 8.319], [3.158, 7.528, 8.426], [7.171, 6.848, 5.136], [0.793, 4.843, 9.119], [4.311, 6.528, 8.982], [3.843, 1.354, 12.059], [10.062, 4.03, 9.865], [4.323, 10.206, 9.634], [8.297, 6.908, 11.263], [7.058, 9.551, 10.89], [1.708, 10.411, 6.418], [7.702, 8.119, 7.353], [9.097, 1.572, 5.045], [3.546, 4.019, 13.404], [9.116, 6.764, 16.856], [4.488, 10.1, 8.015], [6.295, 1.896, 7.158], [0.742, 8.151, 9.745], [0.411, 1.803, 11.262], [5.653, 8.899, 5.841], [4.717, 10.113, 6.406], [10.487, 3.394, 6.348], [4.225, 1.097, 10.501], [2.634, 6.114, 11.388], [4.03, 6.343, 10.584], [4.485, 6.174, 24.01], [0.847, 6.224, 20.342], [4.828, 6.119, 18.572], [5.924, 9.677, 22.484], [9.286, 0.6, 15.236], [7.052, 4.963, 15.65], [0.731, 4.661, 18.22], [0.018, 9.548, 18.082], [2.407, 8.05, 19.866], [2.602, 3.37, 14.54], [1.224, 2.736, 20.235], [6.109, 6.238, 20.331], [2.043, 6.176, 23.959], [0.673, 2.676, 22.478], [9.736, 9.676, 24.01], [4.809, 0.927, 22.192], [6.254, 4.564, 18.342], [5.192, 2.653, 18.398], [6.216, 9.46, 20.275], [10.058, 7.926, 22.196], [4.78, 9.994, 18.972], [4.81, 7.925, 22.197], [9.093, 4.035, 13.849], [10.059, 4.427, 22.194], [10.158, 6.382, 18.602], [2.043, 2.676, 23.952], [3.34, 6.243, 20.008], [8.59, 4.424, 23.587], [5.927, 2.676, 22.488], [7.418, 4.377, 19.907], [9.736, 6.175, 24.01], [7.453, 7.812, 19.94], [3.396, 9.744, 20.431], [4.809, 4.424, 22.196], [2.085, 0.923, 21.996], [1.081, 7.775, 18.229], [0.674, 6.177, 22.484], [2.043, 9.679, 23.957], [3.337, 4.423, 23.584], [7.294, 2.678, 23.966], [7.337, 4.421, 22.003], [5.181, 3.042, 16.433], [2.104, 4.582, 19.869], [10.349, 2.719, 17.983], [7.337, 0.931, 22.003], [3.707, 4.155, 18.762], [7.336, 7.925, 22.002], [4.484, 9.675, 24.008], [3.337, 0.924, 23.582], [6.115, 2.817, 20.307], [5.924, 6.174, 22.486], [8.862, 3.299, 19.139], [3.338, 7.924, 23.586], [7.294, 9.679, 23.957], [9.125, 8.421, 19.043], [2.087, 4.427, 21.998], [0.863, 9.551, 20.301], [8.588, 7.925, 23.586], [9.738, 2.674, 24.007], [10.058, 0.925, 22.192], [4.081, 8.124, 18.522], [3.632, 0.263, 15.971], [4.485, 2.673, 24.01], [3.777, 1.389, 19.176], [6.037, 0.799, 18.082], [1.978, 0.816, 19.903], [7.294, 6.177, 23.959], [8.787, 9.584, 16.72], [8.622, 6.058, 19.833], [2.086, 7.925, 22.002], [0.674, 9.676, 22.482], [8.59, 0.925, 23.587], [10.451, 0.944, 13.703], [2.472, 4.549, 16.416], [9.425, 2.172, 16.355], [5.602, 9.907, 15.553], [-0.079, 0.904, 18.85], [1.788, 2.16, 17.235], [0.6, 10.275, 16.132], [3.855, 2.955, 12.234], [7.054, 8.045, 15.403], [6.712, 2.731, 13.196], [2.158, 0.583, 16.605], [6.66, 7.636, 18.045], [5.504, 4.603, 15.711], [7.909, 0.952, 19.675], [0.588, 3.734, 14.195], [2.861, 5.316, 12.767], [7.896, 7.99, 16.765], [2.152, 10.13, 18.128], [4.523, 5.827, 16.615], [7.936, 3.948, 12.714]]}, "run_times": ["melt and quench of 2 cells with the learned potential PET-MAD, 64 runs (164 atoms): 2,254 to 5,257 s each on 4 vCPUs (AMD EPYC, Intel Xeon).", "r²SCAN relaxation, 126 runs (164 atoms): 85 to 1,202 s each on 16 vCPUs (AMD EPYC, Intel Xeon).", "HSE06 single point, 4 runs (164 atoms): 884 to 1,703 s each on 16 vCPUs (Intel Xeon)."]}